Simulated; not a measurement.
{"formula": "Ba2CaPd3O6", "space_group": "Fmmm", "property": "point defect", "of": {"defect": "Sm on Ca's site"}, "method": {"name": "DD-RSH-CAM supercell at one k-point, with the atoms held where r²SCAN left them after a search in PBEsol, and corrected for its size, with the 4f electrons of Sm held in the core, as many as Sm³⁺ has", "program": "VASP 6.6.1, with our DFT code for the band gap and the permittivities, and pydefect 0.10.1 for the correction", "known_error": "This sort of defect wasn't checked systematically, but donors' levels deeper than 0.1 eV were 0.4 eV from measured ones on average, and anion vacancies' 0.2 eV; any level at which the 4f shell of Sm gains or loses an electron is missing, and so is any charge that needs one."}, "notes": ["Charges from +1 to −3 were calculated, in a supercell of 96 atoms whose images lie 11.5 Å apart. There, at one mean-value k-point, away from Γ, VASP relaxed 22 defect structures with PBEsol, and then, with r²SCAN, the best at each charge that the defect held. A relaxation stops, often at its first step in the second functional, once it is predicted to gain under 4 meV more in the first or 8 meV in the second, and that gain is counted. One that runs out of steps may have up to 50 meV left. The size correction (after Kumagai and Oba) uses a static permittivity of 12 to 67 by axis.", "The remaining notes are on the crystal's structure and ground state.", "In our tests on compounds of Rh, Ir, Pd, Pt or Au with oxygen or a halogen, the gap in r²SCAN was typically 30 to 50% narrower than HSE06's, which may itself be too wide."], "caution": "Some of these results are doubtful; see the notes after them.", "structure": {"cell": {"a": 8.768, "b": 11.472, "c": 15.015}, "sites": [["Ba", "8f", 0.25, 0.25, 0.25], ["Ba", "8h", 0, 0.2319, 0], ["Ca", "8i", 0, 0, 0.3291], ["Pd", "8g", 0.3257, 0, 0], ["Pd", "16n", 0.1584, 0, 0.1516], ["O", "16m", 0, 0.1175, 0.1947], ["O", "32p", 0.1875, 0.1171, 0.3986]], "relaxed_in": "r²SCAN", "starting_structure": "a measured one from the Crystallography Open Database"}, "values": {"stable_charges": null, "transition_levels": null}, "ground_state": {"method": "r²SCAN", "program": "our DFT code", "energy_above_hull_meV_per_atom": 0, "magnetic_order": "none"}, "notes_on_the_results": {"notes": ["VASP then ran DD-RSH-CAM on five of the defect's structures and on the perfect cell, with the atoms held. Those are the states that were stable in r²SCAN or might become so, and the hybrid hasn't tested any other charge. The valence-band top is the perfect cell's highest level, moved by r²SCAN's step from its k-point to the true top, and the gap of 4.1 eV is DD-RSH-CAM's by our DFT code. DD-RSH-CAM's share of exact exchange falls from 100% at short range to 19% at long range, which is the inverse of the crystal's electronic permittivity, and is half way between at 0.3 Å. Where a band edge is made of d levels whose shell isn't full, DD-RSH-CAM's gap can be far too wide: by 1 to 3 eV in the monoxides from MnO to NiO (Liu et al., 2020, J. Phys.: Condens. Matter 32, 015502). In our tests it is 0.7 eV too wide in TiO₂, whose shell is empty, and in LiCoO₂, whose cobalt has no moment, it is 6.5 eV where HSE06 gives 4.2.", "Its levels in DD-RSH-CAM aren't settled, since not every run finished soundly.", "Counting from the valence-band top, the study from r²SCAN's energies, in HSE06's gap of 3.1 eV, has (+1/0) at 1.97 eV; (0/−1) at 2.16 eV; (−1/−2) at 2.34 eV; (−2/−3) at 2.58 eV. That puts (+1/0) 1.09 eV, (0/−1) 0.90 eV, (−1/−2) 0.72 eV and (−2/−3) 0.48 eV below HSE06's conduction-band bottom. Not all of that study's levels are settled.", "These further numbers aren't settled. By DD-RSH-CAM's own states, at +1, 0, −1 and −3, (+1/0) lies 1.57 eV below the conduction-band bottom, (0/−1) lies 1.28 eV below the conduction-band bottom and (−1/−3) lies 1.03 eV below the conduction-band bottom."]}, "run_times": {"this_property": ["Our DFT code, r²SCAN DFPT permittivity and Born charges with their ground state (24 atoms, 45 k-points, further k-points of its own for the field's response): 39 s on 16 vCPUs (AMD EPYC).", "Our DFT code, RPA@r²SCAN dielectric matrix at one q-point with its ground state (24 atoms, 2 k-points, 1,575 empty bands, 150 eV screening cutoff): 1.8 min on 16 vCPUs (Intel Xeon).", "Our DFT code, DD-RSH-CAM single point (24 atoms, 32 k-points): 2.8 min on 16 vCPUs (Intel Xeon).", "Our DFT code, DD-RSH-CAM's screened stand-in single point with band energies (24 atoms, 32 k-points, bands at 5 k-points): 7.0 min on 16 vCPUs (Intel Xeon).", "Our DFT code, r²SCAN single point (24 atoms, 32 k-points): 20 s on 4 vCPUs (Intel Xeon).", "Our DFT code, HSE06 single point with band energies (24 atoms, 32 k-points, bands at 5 k-points): 2.7 min on 16 vCPUs (AMD EPYC).", "Our DFT code, r²SCAN single point with band energies (24 atoms, 63 k-points, bands at 4 k-points): 27 s on 4 vCPUs (Intel Xeon).", "Our DFT code, r²SCAN DFPT Γ-point phonons, permittivity and Born charges with their ground state (24 atoms, 45 k-points, further k-points of its own for the field's response): 1.9 min on 16 vCPUs (AMD EPYC).", "Our DFT code, r²SCAN DFPT Γ-point phonons with their ground state (24 atoms, 189 k-points): 3.7 min on 16 vCPUs (AMD EPYC).", "pydefect, finite-size charge corrections, 28 runs: 2 to 4 s each on 4 vCPUs (AMD EPYC), summing to 70 s.", "Its runs, timed or not, include those on the perfect crystal, and the semilocal search for the defect's structures."]}}